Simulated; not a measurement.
{"formula": "CaMoF6", "space_group": "R-3", "property": "Bader charges", "method": {"name": "r²SCAN+U (U = 2.7 eV on Mo), with Bader's analysis of the density", "program": "our DFT code", "known_error": "In our tests on over 100 crystals, our DFT code's and VASP's mean charges of an element differed by 0.01 e in the median, and by about 0.3 e at most, in perchlorates, where our DFT code's match a calculation with all the electrons."}, "notes": ["A Bader charge is not an oxidation state: in a salt it's usually smaller, and in an alloy it also counts how the atoms share the space.", "Our own script averages the atoms' charges, and gives any maximum of the density on a bond between two like atoms of a non-metal or metalloid to those atoms.", "The remaining notes are on the crystal's structure and ground state.", "The gap in r²SCAN+U may be too narrow, but a U on Mo or W can also open a gap in a crystal that is really a metal.", "r²SCAN+U can choose the wrong magnetic order, or give one to a crystal that really has none."], "caution": "The crystal's structure or ground state is in some doubt; see the notes after the results.", "values": {"mean_charges_e": {"Ca": 1.72, "Mo": 2.67, "F": -0.73}, "mean_basin_volumes_Å3": {"Ca": 12.0, "Mo": 10.5, "F": 17.1}}, "structure": {"cell": {"a": 5.478, "c": 15.049}, "sites": [["Ca", "3a", 0, 0, 0], ["Mo", "3b", 0, 0, 0.5], ["F", "18f", 0.0274, 0.4022, 0.2448]], "relaxed_in": "r²SCAN+U (U = 2.7 eV on Mo)", "starting_structure": "a calculated one from the Materials Project"}, "ground_state": {"method": "r²SCAN+U", "program": "our DFT code", "energy_above_hull_meV_per_atom": 0, "magnetic_order": "ferromagnetic", "kind_of_order_is_decided_in_this_method": false}, "notes_on_the_results": {"notes": ["The basins leave out 4% of the cell, where the density is under 0.001 electrons per bohr³.", "The remaining notes are on the crystal's structure and ground state.", "The magnetic order is undecided, since the lowest states are too close to rank with confidence.", "The gap depends on the order: in r²SCAN+U and on the same k-points, another state, with opposed spins and no net moment, has a gap that is 0.09 eV wider."]}, "run_times": {"this_property": ["Our DFT code, r²SCAN+U single point with Bader charges (8 atoms, 400 k-points, spin-polarised): 28 s on 4 vCPUs (AMD EPYC)."]}}